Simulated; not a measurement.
{"property": "core-level binding energies and their shifts (XPS)", "surface": "bare Rh(111)", "species": "SiBr4 (silicon tetrabromide), after a reaction on the surface. It is split into BrSi (bonded to the surface's Rh) and 3 × Br (bonded to the surface's Rh). Within the adsorbate 3 Br–Si bonds opened.", "structure_from": "r²SCAN+rVV10 in our DFT code relaxed it, after a search with a learned potential. That search was for the whole adsorbate and met this product on the way, so other products may lie lower, and the barrier to it wasn't calculated. In that functional it lies at -5.34 eV from the clean slab and the free adsorbate.", "series": ["Core levels of the products of the adsorption of the compounds SiX4 on bare Rh(111), changing the ligands", "Core levels of the products of the adsorption of SiBr4 on the close-packed faces of bare metals, changing the metal"], "slab": "The slab was cut from the bulk crystal, with 4 atomic layers. The lowest 2 are held at the bulk's places. Here its cell has 64 Rh, Si and 4 Br in all, on 0.99 nm², which makes 1.01 of the added species per nm².", "definition": "A binding energy is the energy that takes one electron out of that atom's core shell, with the other electrons relaxed and the nuclei held, as in the main line of an X-ray photoelectron spectrum (XPS). It counts from the Fermi level. For a shift from a gas, the clean face's work function is added. A shift is this line less the other, so that a positive one is a higher binding energy. Its initial-state part is the change in the depth of the shell's Kohn–Sham level without a hole, and its final-state part is the rest, which is negative where the hole is better screened. Satellites, multiplets and vibrations are left out.", "method": "Plane-wave PAW DFT in VASP 6.6.1, in r²SCAN, RPBE and PBEsol, all on that one structure, with a cutoff of 450 eV, real-space projectors, Gaussian smearing of 0.15 eV, a Γ-centred 3×3 mesh, and the Coulomb kernel cut off across the vacuum. The PAW files are Rh, Si_GW and Br_GW. Each energy is the difference of two self-consistent total energies, with and without the hole (ΔSCF). The hole is spherical and has no spin, and the rest of the core is frozen. The runs have no spin. The electron goes to the Fermi level. Our own classical correction, for a charge and its mirror image with the calculated dipole, takes out the repulsion of the hole's periodic images. Charges are Bader's, from critic2, and count the hole's own. They're only a rough guide to a shift, since a hole makes its atom's basin swell, and the border between two atoms of one element moves easily. So a species' gain of Bader electrons overstates what the hole draws from the slab, most of all where its atom is bonded to the surface. A bond here is a distance within about 0.4 Å of the sum of two covalent radii.", "scale": "The calculation gives only differences, so each functional is made to match one measured line of each element, which no shift depends on: Si 2p3/2 at 107.1 eV in SiH4 gas (our estimate from the 107.3 eV that Ozaki et al., 2016 give for Si 2p, which we take for the doublet's centre); Br 3d5/2 at 77.36 eV in HBr gas (as given by Beach, 1985); Rh 3d5/2 at 307.2 eV from the Fermi level in rhodium (as given by the X-Ray Data Booklet).", "known_errors": "Our lab check was on faces of metals, clean and with atoms or small molecules. r²SCAN missed 19 measured shifts of the substrate's own top atoms by 0.07 eV on average, or 20% of their mean size (RPBE by 0.06 eV and PBEsol by 0.06 eV), and by 0.1 at most, and had the right sign in 15 of the 15 of 0.2 eV or more. It missed 34 binding energies by 0.20 eV on average, or 0.05% (RPBE by 0.26 eV and PBEsol by 0.27 eV), and by 0.7 at most. In a change of those from one species or surface to another it missed by 0.29 eV, or 23% of the changes' mean size. That met our own marks. It had no case like this one, with such a species on this sort of substrate, so these values' errors may be larger. On the molecules by which we chose the PAW files, r²SCAN's shifts differed on average from those of all-electron PySCF, whose whole core relaxes, by 0.18 eV for Si (7%; 6 molecules; 0.11 eV in the final-state part alone) and 0.08 eV for Br (3%; 4 molecules; 0.01 eV in the final-state part alone). No all-electron calculation has tested the frozen core of Rh. In tests on Al, Cu or Ru, a line moved by 0.02 eV on average and 0.07 at most with the holes twice as far apart, at the same coverage (6 holes, in PBEsol); by 0.01 eV on average and 0.02 at most with a finer k-mesh (6 holes, in PBEsol); by 0.04 eV on average and 0.14 at most with a cutoff of 600 eV and exact projectors (6 holes, in r²SCAN). At the top of a tall species the holes' distance moved one by 0.11 eV. No thicker slab of a metal was tested. No shift of a surface species from a free molecule was checked against measurements, and such a one also has the error of the face's vacuum level. The lines are for this coverage, and include the field of the species in the other cells. In three PBEsol tests outside metals, a quarter of the coverage moved a line by 0.14 to 0.37 eV, or 14 to 27% of the species' change to the vacuum level. A line also depends on its structure: bonds 0.02 Å shorter moved one molecule's Hf 4f by 0.22 eV.", "substrate": {"about": "Its own lines are of a hole in a supercell of 64 atoms of the bulk crystal, at the slab's calculated lattice. The scales' crystals have lattices of their own, so even a pure metal's line can differ a little from the one that sets its scale.", "binding_energy_eV": {"Rh 3d5/2": {"r²SCAN": 307.22, "RPBE": 307.22, "PBEsol": 307.22}}, "clean_face's_work_function_eV": {"r²SCAN": 5.14, "RPBE": 4.97, "PBEsol": 5.29}, "work_function_with_the_species_in_r²SCAN_eV": 4.88}, "lines": [{"line": "Si 2p3/2", "atom": "Si1", "which_is": "Si in BrSi, bonded to Br, and to 3 Rh of the surface", "atoms_like_it_with_itself": 1, "bond_lengths_ang": {"Br": [2.2], "surface Rh": [2.24, 2.24, 2.34]}, "height_over_the_clean_face's_outermost_heavy_atom_ang": 1.7, "binding_energy_eV": {"r²SCAN": 99.66, "RPBE": 99.7, "PBEsol": 99.82}, "shifts": [{"from": "free SiBr4's Si bonded to 4 Br", "eV": {"r²SCAN": -4.85, "RPBE": -4.66, "PBEsol": -4.37}, "initial-state_part_in_r²SCAN_eV": -1.93, "final-state_part_in_r²SCAN_eV": -2.92}], "in_r²SCAN": {"bader_charge_without_and_with_the_hole_e": [1.58, 0.46], "species'_gain_of_bader_electrons_with_the_hole": 1.79, "correction_for_the_hole's_images_already_included_eV": 0.0}}, {"line": "Br 3d5/2", "atom": "Br2", "which_is": "Br, bonded to 3 Rh of the surface", "atoms_like_it_with_itself": 3, "bond_lengths_ang": {"surface Rh": [2.54, 2.55, 2.57]}, "height_over_the_clean_face's_outermost_heavy_atom_ang": 2.1, "binding_energy_eV": {"r²SCAN": 69.02, "RPBE": 69.13, "PBEsol": 69.13}, "shifts": [{"from": "free SiBr4's Br bonded to Si", "eV": {"r²SCAN": -2.39, "RPBE": -2.34, "PBEsol": -2.1}, "initial-state_part_in_r²SCAN_eV": 0.77, "final-state_part_in_r²SCAN_eV": -3.16}], "in_r²SCAN": {"bader_charge_without_and_with_the_hole_e": [-0.27, 0.07], "species'_gain_of_bader_electrons_with_the_hole": 0.73, "range_of_the_like_atoms'_initial-state_shifts_from_this_one_eV": [-0.04, 0.07], "correction_for_the_hole's_images_already_included_eV": 0.0}}, {"line": "Br 3d5/2", "atom": "Br3", "which_is": "Br in BrSi, bonded to Si", "atoms_like_it_with_itself": 1, "bond_lengths_ang": {"Si": [2.2]}, "height_over_the_clean_face's_outermost_heavy_atom_ang": 3.9, "binding_energy_eV": {"r²SCAN": 69.34, "RPBE": 69.4, "PBEsol": 69.36}, "shifts": [{"from": "free SiBr4's Br bonded to Si", "eV": {"r²SCAN": -2.07, "RPBE": -2.07, "PBEsol": -1.88}, "initial-state_part_in_r²SCAN_eV": 0.18, "final-state_part_in_r²SCAN_eV": -2.25}], "in_r²SCAN": {"bader_charge_without_and_with_the_hole_e": [-0.66, -0.04], "species'_gain_of_bader_electrons_with_the_hole": 0.97, "correction_for_the_hole's_images_already_included_eV": -0.07}}, {"line": "Rh 3d5/2", "atom": "Rh4", "which_is": "surface Rh bonded to 9 Rh, and to Si and Br of the species", "atoms_like_it_with_itself": 1, "bond_lengths_ang": {"Rh": "2.71 to 2.79", "species Si": [2.34], "species Br": [2.55]}, "height_over_the_clean_face's_outermost_heavy_atom_ang": 0.2, "binding_energy_eV": {"r²SCAN": 306.96, "RPBE": 306.95, "PBEsol": 306.94}, "shifts": [{"from": "the substrate's own line", "eV": {"r²SCAN": -0.26, "RPBE": -0.27, "PBEsol": -0.28}, "initial-state_part_in_r²SCAN_eV": -0.41, "final-state_part_in_r²SCAN_eV": 0.15}], "in_r²SCAN": {"bader_charge_without_and_with_the_hole_e": [-0.17, -0.23], "correction_for_the_hole's_images_already_included_eV": 0.0}}, {"line": "Rh 3d5/2", "atom": "Rh5", "which_is": "surface Rh bonded to 9 Rh, and to Br of the species", "atoms_like_it_with_itself": 8, "bond_lengths_ang": {"Rh": "2.64 to 2.70", "species Br": [2.54]}, "height_over_the_clean_face's_outermost_heavy_atom_ang": 0.0, "binding_energy_eV": {"r²SCAN": 306.88, "RPBE": 306.89, "PBEsol": 306.89}, "shifts": [{"from": "the substrate's own line", "eV": {"r²SCAN": -0.34, "RPBE": -0.33, "PBEsol": -0.33}, "initial-state_part_in_r²SCAN_eV": -0.41, "final-state_part_in_r²SCAN_eV": 0.07}], "in_r²SCAN": {"bader_charge_without_and_with_the_hole_e": [0.05, -0.08], "range_of_the_like_atoms'_initial-state_shifts_from_this_one_eV": [-0.09, 0.04], "correction_for_the_hole's_images_already_included_eV": 0.0}}, {"line": "Rh 3d5/2", "atom": "Rh6", "which_is": "surface Rh bonded to 9 Rh, and to Si of the species", "atoms_like_it_with_itself": 2, "bond_lengths_ang": {"Rh": "2.62 to 2.82", "species Si": [2.24]}, "height_over_the_clean_face's_outermost_heavy_atom_ang": 0.0, "binding_energy_eV": {"r²SCAN": 306.97, "RPBE": 306.95, "PBEsol": 306.92}, "shifts": [{"from": "the substrate's own line", "eV": {"r²SCAN": -0.25, "RPBE": -0.27, "PBEsol": -0.3}, "initial-state_part_in_r²SCAN_eV": -0.47, "final-state_part_in_r²SCAN_eV": 0.22}], "in_r²SCAN": {"bader_charge_without_and_with_the_hole_e": [-0.36, -0.41], "range_of_the_like_atoms'_initial-state_shifts_from_this_one_eV": [0.0, 0.06], "correction_for_the_hole's_images_already_included_eV": 0.0}}], "agreement_of_the_functionals": {"shifts_whose_sign_they_agree_on": 6, "shifts_whose_sign_they_disagree_on": 0, "their_mean_span": "0.17 eV, or 10% of the shifts' mean size"}, "clean_face's_top_atoms'_binding_energies_in_r²SCAN_eV": ["Rh bonded to 9 Rh, 0.0 Å deep: 306.79", "Rh bonded to 12 Rh, 2.2 Å deep: 307.41"], "structure": {"about": "In Å, with z along the outward normal. The atoms with lines are numbered, and the rest of the species and the slab's nearest atoms follow.", "cell_ang": [[10.714, 0.0, 0.0], [-5.357, 9.279, 0.0], [0.0, 0.0, 21.0]], "atoms": ["Si1 0.00 0.00 0.00", "Br2 -0.22 -4.81 0.38", "Br3 0.04 -0.05 2.20", "Rh4 -1.56 -0.89 -1.51", "Rh5 -8.25 -3.23 -1.65", "Rh6 1.18 -0.93 -1.66", "Br -6.93 -2.46 0.38", "Br -3.06 -1.75 0.37", "Rh -0.22 1.52 -1.63", "Rh -4.26 -0.87 -1.67", "Rh 1.13 -5.56 -1.63", "Rh -2.93 -3.26 -1.66", "Rh -1.58 -5.56 -1.64", "Rh -5.59 -3.25 -1.65", "Rh -0.21 -3.24 -1.65", "Rh -6.91 -0.88 -1.64", "Rh -8.26 -4.77 -3.81", "Rh 1.11 -2.46 -3.82", "Rh 2.47 -0.13 -3.83", "Rh -0.23 -0.15 -3.79", "Rh -6.92 -2.46 -3.85", "Rh 2.46 1.43 -1.68", "Rh -6.91 -5.56 -1.69", "Rh -2.91 1.45 -1.69", "Rh -1.55 -2.45 -3.81", "Rh -2.89 -0.14 -3.83"]}, "run_times": ["the ground state of a slab in VASP, in PBEsol and then RPBE and then r²SCAN (69 atoms): 1,760 s on 16 vCPUs (Intel Xeon).", "a core hole of a slab in VASP, in PBEsol and then RPBE and then r²SCAN, 6 runs (69 atoms): 1,467 to 3,254 s each on 16 vCPUs (AMD EPYC, Intel Xeon)."]}